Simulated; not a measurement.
{"step": "MoOI* → MoI* + O*", "face": "tetragonal MoSi₂(112)", "about": "Part of a network of reactions for the thermal atomic layer deposition of MoSi2 on itself. The slab was cut from the crystal at rev-vdW-DF2's lattice (a = 3.215, c = 7.867 Å), and is 8.3 Å thick, with its lowest 57% of atoms held and Si outermost. In rev-vdW-DF2 it had the lowest surface energy of 19 endings of 9 low-index faces that aren't polar, each in its smallest cell, at chemical potentials midway between those of the film's equilibria with its two neighbouring solids. In rev-vdW-DF2's tests of this slab with Cl, CO and an adatom, a finer k-mesh than the energies' moved an energy of adsorption by up to 0.02 eV (1.8%), a wider cell (where the site was the same) by 0.03 eV (2.3%), and more held layers by 0.09 eV (7.4%), where the percentages are of those energies' mean size. Its outer atoms shift off their symmetric places, in patterns that lie within 0.02 eV a cell of one another. The film is taken to be this form of the crystal, though it may grow in another, or be amorphous.", "method": "Plane-wave PAW DFT in our DFT code. rev-vdW-DF2 made the structures and vibrations, from starts that learned potentials proposed, and r²SCAN+rVV10, optB88-vdW and RPBE are single points on those structures. optB88-vdW is close kin to rev-vdW-DF2, so their agreement shows little, and RPBE has no dispersion, so it binds large fragments too weakly. A star marks what is adsorbed. Each fragment is alone in its cell on a clean face, where a film that grows is crowded and rough. Energies are electronic, with no zero-point energy unless they say so. The slab is Mo24Si60, with its lowest 48 atoms held, in a cell of 1.24 nm² by 25 Å, with a dipole correction. Its k-mesh is 2×2 shifted for structures and 3×3 for energies, which are extrapolated from a Gaussian smearing of 0.2 eV. Each energy had a search for lower electronic states. rev-vdW-DF2's also tested for a magnet, and the other methods have spin only where it found one. Wavenumbers are with the slab held still, so by the reduced mass the stretch of a bond to one of its atoms is too low, by up to about half where that atom is much the lighter. Reactants and products are each at their lowest found, and apart, from runs that aren't among those timed here. Atoms count as bonded within 1.22 times the sum of their covalent radii plus 0.1 Å, and hollows of different stacking aren't told apart.", "search": "The learned potential PET-MAD began 18 scans and 40 guesses with the bonds half made, and refined the lowest, which it also tried at 24 other places. Another learned potential climbed from 32 copies of the lowest tops. DFT tried 3 of the lowest paths, and a lower one may exist. Moves between sites and conformers are taken to be faster than the step. One calculator jumped between all these structures, which is the likely cause of any warning on its trajectory's energy.", "known_errors": ["Against 15 barriers of small molecules on Ru, Rh, Ir and NiAl, derived from measurements (three are those of functionals that match molecular beams, one of them RPBE), the mean absolute error was 0.41 eV (46% of the mean size) in rev-vdW-DF2, 0.50 (55%) in r²SCAN+rVV10, 0.35 (39%) in optB88-vdW and 0.16 (18%) in RPBE. On average rev-vdW-DF2 put the 7 from the gas 0.56 eV (77%) too low, the 5 splittings on the surface 0.29 eV (31%) too low and the 3 recombinations 0.28 eV (22%) too high. In rev-vdW-DF2, 29 differences between them of over 0.2 eV (0.87 on average) were 58% off, and 86% had the right sign. So rev-vdW-DF2 missed our pass mark (0.2 eV and 25%, with differences under 50% off and 85% right in sign). RPBE met it. Trends between faces are barely tested. No measured case had a halogen, a precursor or a large ligand, or was on Mo or a silicide.", "In all 26 whole reactions that were checked against tabulated enthalpies (of metal halides, carbonyls and RuO₄), all four methods put the way from the gaseous precursor to the film too far uphill, by a mean 1.6 to 1.9 eV a molecule (47% to 57% of the mean size). Their spread doesn't show this error, and how it's shared among the steps is unknown.", "A random 162 steps were searched again on PET-MAD alone, about three times as hard and from another seed. In rev-vdW-DF2 its top was over 0.1 eV lower (about 14% of a typical barrier) in 24, and that much higher in 11. Only 10 of the lower ones were converged saddles that lead to the products, and those were at most 0.5 eV lower.", "As a test of the program alone, VASP made r²SCAN+rVV10 single points on the same structures for 1099 steps of smaller fragments without spin. Its barriers differed from our DFT code's by a mean 0.004 eV (0.6% of their mean size), and by at most 0.03."], "outcome": "The top is a saddle that was converged on DFT's forces, with a negative curvature along its mode. DFT relaxations from its two sides gave the structures before and after it. Those could stop at 0.05 eV/Å, so either may be a shelf and no true minimum.", "top_above_the_reactants_eV": {"rev-vdW-DF2": 0.98, "r²SCAN+rVV10": 1.14, "optB88-vdW": 0.96, "RPBE": 1.07, "range": "0.18 eV, 17% of their mean size (0.18 eV without RPBE)"}, "reaction_energy_eV": {"rev-vdW-DF2": -0.02, "r²SCAN+rVV10": 0.02, "optB88-vdW": -0.05, "RPBE": -0.02, "range": "0.07 eV, of values near zero (0.07 eV without RPBE)", "signs": "too near zero to tell"}, "rates": {"about": "By transition-state theory, at kT/h over the highest in free energy of the top and the two sides, with no tunnelling, diffusion or count of equivalent paths. Where two fragments meet, a constant is per site, and is to be multiplied by both coverages. The adsorbate's atoms vibrate harmonically on a rigid slab, with imaginary modes and those under 50 cm⁻¹ raised to that, which understates the entropy of what is loosely bound.", "°C": [200, 300, 400], "forward": {"rev-vdW-DF2_zero_point_change_to_the_top_eV": -0.02, "rev-vdW-DF2_prefactor_over_the_top_at_300_°C_per_s": "4.9e+12", "log10_rate_constant_per_s": {"rev-vdW-DF2": [2.5, 4.3, 5.5], "r²SCAN+rVV10": [0.8, 2.9, 4.4], "optB88-vdW": [2.7, 4.5, 5.7], "RPBE": [1.6, 3.5, 4.9], "range": [1.9, 1.6, 1.3], "range_without_RPBE": [1.9, 1.6, 1.3]}}, "backward": {"rev-vdW-DF2_zero_point_change_to_the_top_eV": -0.02, "rev-vdW-DF2_prefactor_over_the_top_at_300_°C_per_s": "7.7e+12", "log10_rate_constant_per_s": {"rev-vdW-DF2": [2.4, 4.3, 5.6], "r²SCAN+rVV10": [1.2, 3.3, 4.7], "optB88-vdW": [2.4, 4.3, 5.6], "RPBE": [1.5, 3.5, 4.9], "range": [1.2, 1.0, 0.9], "range_without_RPBE": [1.2, 1.0, 0.9]}}}, "in_rev-vdW-DF2": {"apart": {"MoOI*": "Mo to 2 Mo and 5 Si; O to 1 Si", "MoI*": "Mo to 2 Mo and 5 Si", "O*": "O to 1 Mo and 2 Si"}, "along_the_path": {"before": {"eV_against_the_top_on_the_structures_mesh": -0.13, "parting_Mo1–O3_Å": 2.05, "bonded": "Mo to 2 Mo and 5 Si; O to 1 Mo and 1 Si"}, "top": {"eV_against_the_top_on_the_structures_mesh": 0.0, "parting_Mo1–O3_Å": 2.26, "bonded": "Mo to 2 Mo and 5 Si; O to 1 Mo and 2 Si"}, "after": {"eV_against_the_top_on_the_structures_mesh": -0.55, "parting_Mo1–O3_Å": 3.07, "bonded": "Mo to 2 Mo and 5 Si; O to 1 Mo and 2 Si"}}, "at_the_top": {"bonds_to_the_slab_Å": {"Mo1–Si(s)": [2.49, 2.52, 2.55, 2.61, 2.78], "Mo1–Mo(s)": [2.98, 3.32], "O3–Si(s)": [1.72, 2.21], "O3–Mo(s)": [2.19]}, "own_bonds_Å": {"Mo1–I2": 2.64, "Mo1–O3": 2.26}, "bader_charge_e": -1.25, "bader_charges_e": {"Mo1": 0.53, "I2": -0.36, "O3": -1.41}, "work_function_eV": {"clean": 4.58, "with_it": 4.85}, "d_band_centre_of_the_bonded_atoms_when_clean_eV": -0.28, "largest_move_of_a_slab_atom_Å": 0.64, "wavenumbers_cm-1": "102i 21 25 113 159 187 246 369 536", "structure_Å": "Mo1 0.00 0.00 0.74; I2 -0.43 -0.38 3.32; O3 0.82 2.09 0.50; Si(s) 0.14 -0.17 -1.81; Mo(s) -0.63 2.23 -1.13; Mo(s) 2.55 -0.95 -1.16; Si(s) -1.53 -1.73 -0.47; Si(s) 2.10 1.40 -0.42; Si(s) -2.30 0.65 0.07; Si(s) 0.83 -2.29 0.10; Si(s) 0.76 4.27 0.09"}}, "run_times": ["a search for a fragment's poses with the learned potential PET-MAD (87 atoms): 406 s on 16 vCPUs (AMD EPYC).", "a search for a step's saddles with the learned potential PET-MAD (87 atoms): 902 s on 16 vCPUs (AMD EPYC).", "rev-vdW-DF2 search for a saddle and its ends in our DFT code, with the learned potential PET-MAD choosing the steps, 2 runs (87 atoms): 459 to 1,155 s each on 16 vCPUs (AMD EPYC, Intel Xeon).", "rev-vdW-DF2 relaxation of a slab in our DFT code (84 atoms): 23 s on 16 vCPUs (AMD EPYC).", "rev-vdW-DF2 single point on a slab in our DFT code, with a search for lower electronic states, 3 runs (84 to 87 atoms): 16 to 186 s each on 16 vCPUs (AMD EPYC).", "r²SCAN+rVV10 single point on a slab in our DFT code, with a search for lower electronic states, 2 runs (84 to 87 atoms): 92 to 135 s each on 16 vCPUs (AMD EPYC).", "optB88-vdW single point on a slab in our DFT code, with a search for lower electronic states, 2 runs (84 to 87 atoms): 29 to 45 s each on 16 vCPUs (AMD EPYC).", "RPBE single point on a slab in our DFT code, with a search for lower electronic states, 2 runs (84 to 87 atoms): 41 to 95 s each on 16 vCPUs (AMD EPYC, Intel Xeon).", "searches for saddles and their ends with a learned potential, and not DFT (87 atoms): 7 s on one shared H100.", "rev-vdW-DF2 force constants of an adsorbate by finite differences in our DFT code (87 atoms): 214 s on 16 vCPUs (AMD EPYC)."]}